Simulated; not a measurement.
{"material": "amorphous Sb₁₁Se₈₂S₇", "family": "infrared chalcogenide glasses", "design": {"base": "Se", "second": "S", "second_percent": 7, "third": "Sb", "third_percent": 11, "fourth": null, "fourth_percent": 0}, "nominal_atomic_percent": {"S": 7.0, "Sb": 11.0, "Se": 82.0}, "method": "One cell of this glass. A learned potential (a NEP) made a melt of about 100 atoms at 1400 K. The DFT code then cooled it on r²SCAN+rVV10's own forces, from 1200 to 300 K at 14 K/ps under 0.3 GPa, at Γ, with large-core PAW datasets, a cutoff of 300 eV, a smearing of 0.15 eV, steps of 7 fs and a loose convergence of the electrons. It then relaxed the atoms and the volume at 0 K, with its usual datasets. One cell's values scatter about the glass's. The load was chosen to bring six trial glasses near their measured densities when a learned potential cooled them. So fast a quench leaves more disorder than a real glass has, and the composition may really crystallise or unmix. The DFT code calculated the cells in r²SCAN+rVV10 at Γ, without spin. A cell counts as relaxed if no force is over 0.15 eV/Å. A learned potential proposes how the ions follow a strain or a field, and directions in which it slides are pinned. That can leave one cell's modulus a fifth too high. The moduli are Voigt's averages, an upper bound. Neighbours are counted within 0.4 Å of the sum of their covalent radii but not across four-membered rings, and their means are over the atoms. The mean bond length averages each kind of bond's median. The formation energy is from the elements' crystals, in the same build and at the same cutoff but on their own k-meshes, with no correction. The electrons' responses are plain r²SCAN's. ε∞ and the Born charges are by perturbation theory, on a shifted 2×2×2 mesh. The spectrum is the DFT code's, of independent electrons on a 2×2×2 mesh, with the empty bands raised by HSE06's shift. Tauc's line is fitted where α is 100,000 to 400,000 per cm. The index is at 1550 nm, from that spectrum alone. The index leaves out the defects' absorption, below the Tauc gap or under 0.25 eV in r²SCAN. From that cut up to the foot of the range of Tauc's fit, or to 0.2 eV above the cut if that is higher, ε₂ is capped by a curve of Tauc's form, (1 − cut/E)², which is scaled to meet the spectrum there, so that ε₂ falls to zero with no step. That shape is a choice. The cut, and the share of ε₂ that the cap keeps, are the whole glass's. A nearly gapless cell's index can be a fifth from the others'. In plain r²SCAN this cell's gap is 0.83 eV at Γ, but 0.77 eV on the spectrum's mesh, so a gap at Γ overstates its band gap.", "check_against_measurements": "None of these values has been checked against measurements.", "atoms_in_the_cell": {"S": 7, "Sb": 12, "Se": 84}, "density_g_per_cm3": 4.314, "youngs_modulus_gpa": null, "mean_coordination": 2.136, "mean_bond_length_angstrom": 2.43, "formation_energy_ev_per_atom": 0.017, "static_dielectric_constant": 9.528, "refractive_index": 2.679, "tauc_gap_ev": 1.515, "bulk_modulus_gpa": null, "shear_modulus_gpa": null, "electronic_dielectric_constant": 7.546, "hse06_gap_between_levels_at_gamma_ev": 1.24, "failures": [], "structure_relaxed_by_dft": {"cubic_cell_side_angstrom": 14.739, "positions_angstrom": {"S": [[8.806, 6.404, 13.791], [14.525, 7.21, 12.349], [2.836, 11.215, 12.591], [6.634, 10.873, 13.506], [13.786, 1.866, 8.317], [6.259, 0.691, 13.597], [6.714, 4.561, 11.517]], "Sb": [[11.408, 0.215, 14.028], [1.278, 13.04, 11.982], [14.468, 6.634, 4.915], [4.289, 11.616, 10.651], [10.516, 6.939, 8.574], [5.82, 5.981, 1.077], [8.412, 2.261, 6.794], [11.981, 13.908, 10.323], [4.908, 5.518, 8.486], [9.127, 11.244, 10.216], [3.877, 0.033, 14.341], [1.434, 1.747, 8.942]], "Se": [[7.957, 9.453, 8.758], [3.178, 0.07, 11.849], [0.025, 9.51, 2.762], [1.826, 4.298, 9.284], [4.58, 12.701, 1.1], [12.833, 2.322, 10.261], [7.767, 2.734, 1.643], [3.218, 8.597, 1.236], [12.537, 11.477, 11.175], [0.086, 0.513, 0.841], [6.77, 12.192, 0.533], [6.429, 12.427, 7.973], [3.389, 10.78, 4.209], [1.998, 1.568, 6.372], [7.243, 6.113, 7.389], [2.558, 3.929, 11.485], [10.582, 0.591, 2.65], [12.236, 11.563, 0.173], [13.806, 5.349, 7.098], [10.521, 9.794, 6.327], [6.237, 2.415, 3.393], [10.316, 5.888, 12.308], [2.94, 1.479, 2.891], [12.664, 9.573, 3.878], [1.076, 8.601, 7.815], [8.753, 3.637, 9.042], [6.277, 7.132, 5.439], [0.283, 4.673, 1.488], [5.602, 3.449, 9.926], [11.318, 3.769, 1.005], [10.959, 4.441, 9.121], [12.143, 7.272, 3.956], [11.095, 4.441, 5.337], [14.137, 13.649, 6.493], [1.488, 13.45, 0.314], [9.159, 9.33, 4.613], [10.002, 12.904, 5.239], [0.481, 3.757, 12.71], [6.589, 2.7, 14.336], [3.164, 2.321, 0.785], [10.312, 10.582, 13.967], [3.852, 5.343, 2.705], [9.971, 14.408, 11.956], [6.549, 12.295, 11.811], [12.941, 5.406, 0.646], [11.757, 13.644, 3.749], [9.509, 14.193, 0.868], [4.797, 4.028, 6.365], [8.625, 13.213, 8.521], [1.766, 7.671, 11.506], [4.047, 10.406, 6.466], [6.985, 8.615, 10.745], [5.579, 8.548, 1.152], [9.29, 9.405, 0.977], [4.056, 5.509, 13.985], [10.714, 2.74, 13.706], [1.42, 9.454, 9.991], [10.808, 1.251, 6.937], [14.433, 8.589, 0.651], [0.554, 0.861, 3.075], [13.765, 0.558, 11.628], [8.887, 3.837, 4.773], [10.686, 7.885, 11.04], [5.212, 14.315, 7.303], [14.567, 4.285, 3.765], [5.429, 6.201, 12.184], [5.201, 14.003, 4.959], [11.504, 10.785, 9.142], [13.139, 7.138, 8.477], [2.113, 12.733, 4.121], [11.974, 2.293, 5.152], [3.204, 8.268, 6.891], [7.094, 0.255, 4.067], [6.833, 9.382, 5.415], [14.076, 10.455, 13.986], [14.705, 12.06, 4.862], [2.526, 3.789, 5.849], [1.754, 12.904, 9.281], [8.545, 11.822, 3.901], [14.273, 12.463, 8.498], [13.916, 5.26, 11.504], [9.931, 7.153, 0.835], [3.09, 7.506, 3.29], [4.715, 9.042, 10.305]]}}, "notes_on_the_results": {"why_null": "Values of youngs_modulus_gpa, bulk_modulus_gpa and shear_modulus_gpa that aren't known to be sound are left out."}, "run_times": ["melt and quench on a learned NEP in LAMMPS, and an anneal on PET-MAD-S 1.6, of which only 4 hot melts are used here, 6 runs (97 to 104 atoms): 846 to 1,011 s each on 4 vCPUs (Intel Xeon).", "r²SCAN+rVV10 dynamics in the DFT code, for one of a quench's four stages, 16 runs (97 to 104 atoms): 258 to 425 s each on one H100.", "r²SCAN+rVV10 relaxation, 4 runs (97 to 104 atoms): 146 to 227 s each on 8 vCPUs (AMD EPYC, Intel Xeon).", "r²SCAN optical spectrum and HSE06 levels in the DFT code, 4 runs (97 to 104 atoms): 169 to 449 s each on 16 vCPUs (Intel Xeon).", "r²SCAN+rVV10 elastic constants in the DFT code, with the ions' moves proposed by the learned potential PET-MAD-S 1.6, 4 runs (97 to 104 atoms): 231 to 739 s each on 16 vCPUs (AMD EPYC, Intel Xeon).", "r²SCAN response to a field in the DFT code, 4 runs (97 to 104 atoms): 22 to 31 s each on one H100.", "r²SCAN+rVV10 force constants in the DFT code, along moves proposed by the learned potential PET-MAD-S 1.6, 4 runs (97 to 104 atoms): 220 to 482 s each on 16 vCPUs (Intel Xeon)."]}